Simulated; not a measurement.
{"film": "amorphous Ga–Zn oxide (Ga:Zn = 1:5)", "defect": "an oxygen vacancy", "series": "Oxygen vacancies in amorphous Ga–Zn oxide (Ga:Zn = 1:5), from site to site", "method": "Plane-wave PAW DFT in our DFT code, at the one k-point (¼, ¼, ¼) and at the film's own fixed lattice. r²SCAN found the structures, with the middle of a smooth cutoff at 330 eV in the searches and then at 540 eV. HSE06, DD-PBE0 and HISS are single points at those structures, at 510 eV. DD-PBE0 has 1/ε∞ = 0.288 of exact exchange, by the film's calculated ε∞, and HISS is a double range-separated hybrid. An even number of electrons was relaxed without spin, and then tested for a lower magnetic state in r²SCAN, but in the hybrids only at saddles with a narrow gap. \"HSE06, relaxed\" is no single point, but has each structure converged again in HSE06. At each charge DFT relaxed starting structures about the site, and for a full shell that stayed there a learned potential proposed more. The lowest form at the site was taken, which needn't be the lowest in the cell. Where hops were searched, it then settled, step by step, into any lower minimum that it reaches with its electrons kept, either over less than 0.2 eV or, if that minimum is no hop away, by a way no higher than its lowest hop. Values are for the settled form unless they say otherwise. A vacancy lies at that O site of the perfect film which is left over when all O are matched to those by the least movement, so it can move while trapped electrons stay on some of the same metals. An ionised one often settles at another site, and its main level then includes that move. Annealing, which wasn't done, would let an ionised one find lower sites and the glass close up further about it, and so raise its levels. A formation energy has the Fermi level at the conduction edge, counts O from ½O₂ and H from ½H₂ at rest, and has Kumagai and Oba's correction for a charge's images. A level (q/q′) is the Fermi level at which those charges tie. Levels are counted from the same method's conduction edge in the perfect cell, with its atoms at rest, so a negative one is in the gap and a positive one in the band. That edge is at Γ, from a 2×2×2 mesh. Electrons that spread over more than a quarter of the atoms are the band's, and give no value. Atoms' shares and charges, lengths and harmonic wavenumbers are r²SCAN's. A free energy adds the ideal gas and three modes for each atom that comes or goes, and no other change in the film's vibrations or edges. To see whether the glass itself had relaxed, each full shell's form was undone, with any missing O put back in the best of up to 25 holes. A form one hop away wasn't, and may include such a gain. It's the end of one of the lowest few hops, and others may end lower. In, Ga and Zn count as bonded to O within 2.65, 2.35 and 2.5 Å, and to H within 2.45, 2.2 and 2.25. A bond to O is broken or made if it passes that by 0.15 Å on both sides. Coordinates are in Å from the O, the vacant site, the H or the middle of two H.", "film's_making": "The film is modelled by 7 cubic, periodic and stoichiometric cells of 150 atoms, with no surface and no hydrogen of their own. A learned potential cooled each from a melt, at 30 K/ps from 1,900 to 700 K, at no pressure. Most compositions were cooled more slowly, but those like this one then tend to crystallise. 1 more of this film's cells was dropped for beginning to crystallise. r²SCAN relaxed the cells to zero pressure, though a cube keeps a shear stress of about 1 GPa, and aged them: it put a vacancy (neutral, and +2) or a proton at each O, or a hydride beside each metal atom, relaxed, undid that and relaxed again, and kept any form that was over 0.04 eV lower with no O–O or metal–metal bond. A wider search can still find lower ones. A sputtered or ALD film isn't made so, and its structure may differ.", "known_errors": "At 34 sites r²SCAN's search was repeated with twice the effort and another seed. Of their 60 forms, 49 kept their energy within 0.05 eV. Seven came out lower, by up to 0.4 eV (about 30% of r²SCAN's gap), and four higher, by up to 0.75. Forms in five compositions were relaxed again in cells eight times as large, in r²SCAN at the lower cutoff and with no new search. Some bare vacancies then gave their electrons to the band, and fell by 0.4 to 1.5 eV (30% of r²SCAN's gap or more), so the small cell can hold forms that a film wouldn't. They were all three neutral ones whose filled level lay within 0.3 eV of the conduction edge, three of 13 from there to 0.7, and seven of nine at +1 within 0.6, but none of 13 deeper forms. With electrons kept at the defect, 39 levels moved by 0.05 eV (root mean square; 4% of that gap), and 81 formation energies by 0.06, but 20 others, in which more than five atoms move over 0.5 Å, by 0.18 (15%). At the same structures, 16 r²SCAN levels differed in VASP by 0.04 eV, and 40 formation energies by 0.07 (root mean squares; 3 and 5% of the gap). From each method's conduction edge, 29 levels lay on average 0.57 eV higher in r²SCAN than in the RPA with G₀W₀'s edge, and 0.40 higher in HSE06 (19 and 14% of G₀W₀'s gap). DD-PBE0's and HISS's differed from the RPA's by 2 and 5% of it (root mean squares), though their gaps are 17% wider. Where the ionised vacancy barely stays at its site, how far it settles depends on the search. ", "lab_check": "We found no measured thermodynamic level or formation energy of this defect in an amorphous film, so those and their trends with composition are unchecked. In crystalline ZnO, each method makes the vacancy deep, with no stable +1 charge, as is observed. Its filled level's depth there was 32% (1.0 eV) less than its absorption peak's energy in HSE06, which misses our bar of 0.8 eV, and 9 to 11% less in DD-PBE0 and HISS. With no bar set, 53 neutral vacancies' filled levels in amorphous InGaZnO₄ were compared with the mean optical depths of states in two sorts of transistor, which were put down to vacancies only by comparison with DFT. On average HSE06's were 17 and 31% too shallow, DD-PBE0's 36 and 13% too deep, and HISS's within 15%. HSE06's gap of amorphous InGaZnO₄ is 21% under measured ones, and DD-PBE0's and HISS's are 8 to 9% over.", "cell": {"atoms": "Ga12 Zn60 O78", "side_Å": 12.41, "film's_density_g/cm³": 5.27}, "site": "cell 3, site 84 (Ga2Zn), an O that was chosen at random, apart from its cell's others", "that_O_in_the_perfect_film": {"its_metals_(and_how_many_O_each_has)": "Ga at 1.82 Å (4 O), Ga at 1.84 Å (4 O), Zn at 1.98 Å (4 O)", "Bader_charge_e": -1.34, "electron's_potential_energy_over_the_mean_at_O_eV": -0.28, "atoms_within_3.5_Å_xyz": "O 0.00 0.00 0.00; Ga 0.38 -0.55 -1.69; Ga -1.57 -0.25 0.93; Zn 1.41 1.14 0.79; O -0.99 -1.55 2.13; O 0.88 1.02 -2.54; O 0.68 0.83 2.69; O 1.69 -1.84 -1.52; Zn 2.16 -1.92 0.45; O -1.17 -0.91 -2.60; O 2.98 -0.08 0.45; O -2.98 -0.47 -0.26; O -2.19 1.29 1.73; O 1.34 2.98 0.17; Zn 0.63 2.87 -1.65; Ga 0.50 -1.02 3.22"}, "cell's_gap_eV": {"r²SCAN": 1.32, "HSE06": 2.51, "DD-PBE0": 3.58, "HISS": 3.39, "HSE06, relaxed": 2.53}, "calculated_static_permittivity_in_the_correction": 11.1, "charges": [{"charge": "+2", "starting_structures": "27, of which 4 went to another place or bonding", "film's_change": {"furthest_move": "Zn by 1.79 Å", "move_over_0.5_Å": "5 Zn, 2 Ga and 4 O", "bonds_broken": "10 Zn–O", "bonds_made": "2 Ga–O and 5 Zn–O"}, "atoms_within_3.5_Å_xyz": "Zn 1.76 1.24 0.88; O -1.02 -1.50 2.02; O -1.24 -1.54 -1.95; O 0.68 0.92 2.54; O 0.69 0.61 -2.68; Ga -2.43 -0.49 1.42; Ga 0.50 -1.26 -2.53; Zn 2.19 -1.94 0.43; O -2.97 -0.15 -0.32; O 1.77 -1.96 -1.44; O 3.03 -0.11 0.45; O -2.30 1.36 1.74; O 1.40 2.89 0.09; Zn 0.64 2.71 -1.64; Ga 0.48 -0.91 3.12", "formation_energy_eV": {"r²SCAN": 3.82, "HSE06": 4.17, "DD-PBE0": 5.14, "HISS": 5.16, "HSE06, relaxed": 4.18}, "of_which_the_images'_correction_in_r²SCAN_eV": 0.49}, {"charge": "+1", "starting_structures": "4, of which 1 gave electrons to the conduction band", "trapped_electrons": {"of_the_highest_filled_level": "Ga with 3 O has 31% (and gains 0.55 e), Zn with 3 O has 11% (and gains 0.15 e)", "closest_of_those_metals": "Ga–Zn at 2.96 Å, against 3.18 in the perfect film"}, "film's_change": {"furthest_move": "Zn by 1.34 Å", "move_over_0.5_Å": "1 Zn, 1 Ga and 2 O", "bonds_broken": "2 Zn–O", "bonds_made": "1 Ga–O"}, "trapped_electrons'_Kohn–Sham_level_eV": {"r²SCAN": -1.05, "HSE06": -1.8, "DD-PBE0": -2.79, "HISS": -2.43, "HSE06, relaxed": -1.73}, "formation_energy_eV": {"r²SCAN": 4.7, "HSE06": 4.87, "DD-PBE0": 5.41, "HISS": 5.64, "HSE06, relaxed": 4.87}, "of_which_the_images'_correction_in_r²SCAN_eV": 0.15}, {"charge": "0", "starting_structures": "34, of which 4 gave electrons to the conduction band", "trapped_electrons": {"in_a_bond_whose_level_is_mixed_with_r²SCAN's_highest_valence_state,_or_lies_under_it": "Ga with 3 O (and gains 0.67 e), Ga with 3 O (and gains 0.58 e)", "closest_of_those_metals": "Ga–Ga at 2.55 Å, against 3.29 in the perfect film"}, "film's_change": {"furthest_move": "Ga by 0.40 Å", "bonds_broken": "1 Zn–O"}, "atoms_within_3.5_Å_xyz": "Ga -1.26 -0.29 0.68; Ga 0.26 -0.49 -1.36; Zn 1.53 1.20 0.81; O 0.88 1.00 -2.33; O -0.86 -1.56 2.03; O -1.96 1.21 1.54; O 1.62 -1.80 -1.43; O 0.73 0.81 2.61; O -2.90 -0.52 -0.28; O -1.14 -0.81 -2.62; O 2.96 -0.08 0.46; Zn 2.22 -1.97 0.47; O 1.33 2.99 0.18; Zn 0.61 2.89 -1.65; Ga 0.55 -1.04 3.20", "trapped_electrons'_Kohn–Sham_level_eV": {"HSE06": -2.36, "DD-PBE0": -3.37, "HISS": -3.06, "HSE06, relaxed": -2.33}, "formation_energy_eV": {"r²SCAN": 4.05, "HSE06": 3.88, "DD-PBE0": 3.98, "HISS": 4.35, "HSE06, relaxed": 3.88}}], "level_(+2/0)_from_the_conduction_edge_eV": {"r²SCAN": 0.11, "HSE06": -0.14, "DD-PBE0": -0.58, "HISS": -0.4, "HSE06, relaxed": -0.15}, "stable_charge_at_the_conduction_edge,_before_any_hop": {"r²SCAN": "+2", "HSE06": "0", "DD-PBE0": "0", "HISS": "0", "HSE06, relaxed": "0"}, "those_methods_agree_on_it": false, "levels_with_every_charge_at_the_chosen_site_eV": {"(+2/+1)": {"r²SCAN": 0.88, "HSE06": 0.7, "DD-PBE0": 0.26, "HISS": 0.48, "HSE06, relaxed": 0.69}, "(+1/0)": {"r²SCAN": -0.65, "HSE06": -0.98, "DD-PBE0": -1.42, "HISS": -1.29, "HSE06, relaxed": -0.99}}, "correlation_energy_U_there,_the_second_electron's_level_less_the_first's_eV": {"r²SCAN": -1.53, "HSE06": -1.68, "DD-PBE0": -1.69, "HISS": -1.76, "HSE06, relaxed": -1.68}, "notes": ["At charge +2, the film doesn't go back once the defect is undone, but in r²SCAN stays 0.76 eV over where it began."], "note_on_the_runs": "A run of rough relaxations has up to four, with the time of all and the steps of the longest.", "run_times": ["rough r²SCAN relaxations of a search, in our DFT code, 36 runs (149 to 150 atoms): 62 to 1,162 s each on 4 vCPUs (AMD EPYC, Intel Xeon).", "relaxations with a learned potential, and not DFT, 2 runs (149 atoms): 5 to 7 s each on one shared H100.", "r²SCAN relaxation and single point, in our DFT code, 5 runs (149 to 150 atoms): 212 to 515 s each on 8 vCPUs (AMD EPYC, Intel Xeon).", "single points in HSE06, DD-PBE0, HISS, with the search for lower states, in our DFT code, 4 runs (149 to 150 atoms): 45 to 120 s each on one H100.", "HSE06 relaxation and single point, in our DFT code, 4 runs (149 to 150 atoms): 20 to 51 s each on one H100.", "the molecule O₂ in each method, in our DFT code (2 atoms): 270 s on 8 vCPUs (AMD EPYC).", "r²SCAN force constants by finite differences, in our DFT code (150 atoms): 196 s on 8 vCPUs (Intel Xeon).", "single points in r²SCAN, HSE06, DD-PBE0, HISS, with the search for lower states, in our DFT code (150 atoms): 154 s on one H100.", "single points in HSE06, with the search for lower states, in our DFT code (150 atoms): 33 s on one H100."]}